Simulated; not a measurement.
{"material": "Immm Nb₃B₄(001) on P4/mbm Mo₃B₂(100)", "family": "joints between two conductors", "design": {"substrate": "Mo3B2", "film": "Nb3B4", "fit": 1}, "method": "One abrupt interface between two stoichiometric slabs in vacuum, at 0 K, with the film strained to the substrate. Indices are on the axes of each space group's standard setting. Each crystal was relaxed beforehand in r²SCAN+rVV10 in VASP. The learned potential PET-MAD ranked its faces and endings, and with D3 chose the arrangement, and but for magnetic metals and some other magnets set the film's thinning and inner displacements and each slab's far face, which DFT holds as they are. r²SCAN+rVV10 in our DFT code (PAW, 480 eV, dipole correction) relaxed up to 6 Å on each side of the interface, and the same atoms of each slab alone, for up to three pairs of endings. The values are those of the pair with the highest work of separation less the cost of its two cuts, which is the potential's less what the bare slabs gain in DFT.", "check_against_measurements": {"summary": "The works were compared with published values for 30 pairs. The 6 pairs of solid elements, whose values rest on estimated surface energies, were 0.27 J/m² off (root mean square), but the 24 of a metal on a carbide, nitride or boride, mostly measured as liquid drops and then raised by 28% (the median by which the solid metals' calculated surface energies exceed their liquids' measured surface tensions), were 1.3 J/m² too high on average, and their differences hardly beat predicting none (1.15 against 1.26 J/m²). The work functions of 41 faces, nearly all of elements, were 0.31 eV off, and 0.11 eV too low on average. Works between other compounds, and the distance, are unchecked. About a fifth of the library was added after this comparison: most of its magnets, ordered alloys and semimetals, every crystal of over 24 atoms, and those with Pr, Nd or a noble gas.", "properties": {"work of separation": {"bar": "missed, with an error in a change of 1.18 J/m², against a bar of 0.45 and 1.44 for predicting no change", "least_change_taken_as_resolved": "1.45 J/m²"}, "contact potential": {"bar": "missed, with an error in a change of 0.41 eV, against a bar of 0.30 and 0.82 for predicting no change", "least_change_taken_as_resolved": "0.45 eV"}}}, "warnings": ["Nothing tests how far the two crystals would react in time, or whether this interface could be grown. Other faces, endings or oxygen contents can give very different values."], "substrate": {"formula": "Mo3B2", "space_group": "P4/mbm", "lattice_lengths_A": [6.01, 6.01, 3.142], "face": "(100)", "cells_in_the_ending": 1, "outer_planes_before_relaxing": "Mo, B at 0.7 Å, Mo at 1.0 Å, Mo at 2.0 Å", "on_the_relaxed_bare_face": "each element's outermost atom lies at a depth of 0.0 Å for Mo and 0.7 Å for B", "bare_work_function_eV": 3.83}, "film": {"formula": "Nb3B4", "space_group": "Immm", "lattice_lengths_A": [3.141, 3.298, 14.069], "face": "(001)", "cells_in_the_ending": 1, "outer_planes_before_relaxing": "Nb, B at 0.7 Å, B at 1.7 Å, Nb at 2.6 Å", "on_the_relaxed_bare_face": "each element's outermost atom lies at a depth of 0.0 Å for Nb and 0.8 Å for B", "note": "The lattice lengths are the unstrained crystal's, and the bare levels the strained film's.", "bare_work_function_eV": 4.56}, "fit": "2 cells of Nb₃B₄(001) on 1 of Mo₃B₂(100), with [010] along [001], in 18.9 Å² and 48 atoms; the film is strained by −4.3% and −4.7% in the plane and +2.6% along its normal", "values": {"work_of_separation_J_per_m2": 5.82, "shortest_distance_across_A": 2.48, "contact_potential_eV": 0.73}, "standard_errors": {"work_of_separation_J_per_m2": 0.16, "contact_potential_eV": 0.36, "shortest_distance_across_A": 0.1}, "definitions": {"work_of_separation_J_per_m2": "The energy to part the interface into two relaxed slabs, with the film still strained.", "shortest_distance_across_A": "The shortest distance between an atom of the substrate and one of the film.", "contact_potential_eV": "The film's work function less the substrate's, on the bare faces that join.", "standard_errors": "Rough allowances for tied endings, a field in a slab, charge in r²SCAN's bands or a semimetal's gap on the k-mesh. They aren't statistical, and leave out the method's own error."}, "search": ["the learned potential PET-MAD, with D3's dispersion, relaxed 30 placings of 3 pairs of endings, and has a work of separation of 6.25 J/m² for this one", "Mo₃B₂ ends, before relaxing and in one cell of its face, in Mo, B at 0.7 Å, Mo at 1.0 Å, Mo at 2.0 Å", "Nb₃B₄ ends, before relaxing and in one cell of its face, in Nb, B at 0.7 Å, B at 1.7 Å, Nb at 2.6 Å"], "other_endings": ["in the same DFT with Mo₃B₂ ending in Mo, B at 0.4 Å, Mo at 1.0 Å, B at 1.7 Å, which ranks 0.07 J/m² behind: contact potential +0.01 eV and work of separation 5.49 J/m², with a bare work function of 4.56 eV for Mo₃B₂ and Nb–B nearest across (its joined cell's furthest atom, of B, moved 0.22 Å)", "in the same DFT with Mo₃B₂ ending in B, Mo at 0.4 Å, Mo at 1.3 Å, B at 1.7 Å, which ranks 0.48 J/m² behind: contact potential −0.11 eV and work of separation 5.35 J/m², with a bare work function of 4.67 eV for Mo₃B₂ and Nb–B nearest across (its joined cell's furthest atom, of Nb, moved 0.29 Å)", "another pair of endings ties with the first, in this ranking or in the potential's alone, so its values could have come first"], "bonding": "shortest distance across 2.48 Å (B–Mo, the film's atom first); contacts within 1.17 times their covalent radii and 0.7 Å of both atoms' shortest: B–Mo 5.3 per nm² at 2.48 Å, Nb–B 10.6 per nm² at 2.53 Å, Nb–Mo 31.8 per nm² at 2.65–3.15 Å", "structure": {"cell_A": [[3.142, 0.0, 0.0], [0.0, 6.01, 0.0], [0.0, 0.0, 38.4]], "symbols": "B Mo Mo B Mo B Mo Mo B Mo B Mo Mo B Mo B Mo Mo B Mo Nb B B Nb B B Nb Nb B B Nb B B Nb Nb B B Nb B B Nb Nb B B Nb B B Nb", "substrate_atoms": 20, "positions_from_the_learned_potential_A": [[0.0, 2.41, 6.62], [1.57, 3.98, 6.93], [1.57, 1.04, 7.62], [0.0, 5.34, 8.03], [3.14, 3.03, 8.77], [0.0, 0.7, 9.33], [1.57, 5.01, 9.81], [1.57, 1.95, 10.72], [0.0, 3.69, 11.06], [0.0, 0.0, 11.74], [0.0, 2.33, 12.41], [1.57, 4.04, 12.78], [1.57, 1.03, 13.7], [0.0, 5.34, 14.06], [3.14, 3.01, 14.73], [0.0, 0.7, 15.42], [1.57, 4.97, 15.79], [1.57, 1.99, 16.66], [3.14, 3.68, 17.08], [3.14, 5.96, 17.67], [3.14, 5.65, 31.78], [1.57, 1.14, 31.04], [1.57, 5.65, 30.09], [0.0, 1.15, 29.15], [1.57, 2.65, 28.23], [1.57, 1.15, 27.28], [3.14, 2.65, 26.51], [1.57, 1.15, 24.64], [3.14, 5.65, 23.86], [3.14, 1.14, 22.92], [1.57, 5.64, 21.96], [0.0, 1.14, 21.1], [3.14, 2.66, 20.23], [1.57, 1.19, 19.41], [3.14, 2.65, 31.78], [1.57, 4.15, 31.04], [1.57, 2.65, 30.09], [0.0, 4.15, 29.15], [1.57, 5.65, 28.23], [1.57, 4.15, 27.28], [3.14, 5.65, 26.51], [1.57, 4.15, 24.64], [3.14, 2.65, 23.87], [3.14, 4.16, 22.92], [1.57, 2.66, 22.01], [3.14, 4.15, 21.01], [0.0, 5.63, 20.09], [1.57, 4.06, 19.06]], "relaxed_positions_A": [[0.0, 2.41, 6.62], [1.57, 3.98, 6.93], [1.57, 1.04, 7.62], [0.0, 5.34, 8.03], [3.14, 3.03, 8.77], [0.0, 0.7, 9.33], [1.57, 5.01, 9.81], [1.57, 1.95, 10.72], [0.0, 3.69, 11.06], [0.0, 0.0, 11.74], [0.0, 2.33, 12.42], [1.57, 4.04, 12.79], [1.57, 1.04, 13.7], [-0.0, 5.35, 14.06], [3.14, 3.02, 14.75], [0.0, 0.7, 15.42], [1.57, 4.96, 15.81], [1.57, 1.99, 16.65], [3.14, 3.68, 17.09], [3.14, 5.97, 17.68], [3.14, 5.66, 31.85], [1.57, 1.15, 31.1], [1.57, 5.66, 30.16], [0.0, 1.15, 29.22], [1.57, 2.65, 28.3], [1.57, 1.15, 27.35], [3.14, 2.65, 26.57], [1.57, 1.15, 24.7], [3.14, 5.66, 23.92], [3.14, 1.15, 22.96], [1.57, 5.65, 22.01], [-0.0, 1.15, 21.14], [3.14, 2.67, 20.24], [1.57, 1.18, 19.43], [3.14, 2.65, 31.85], [1.57, 4.15, 31.1], [1.57, 2.65, 30.16], [0.0, 4.16, 29.22], [1.57, 5.66, 28.3], [1.57, 4.16, 27.35], [3.14, 5.66, 26.57], [1.57, 4.16, 24.7], [3.14, 2.66, 23.92], [3.14, 4.16, 22.96], [1.57, 2.67, 22.05], [3.14, 4.16, 21.04], [-0.0, 5.63, 20.14], [1.57, 4.04, 19.04]], "largest_force_eV_per_A": 0.019}, "run_times": ["structure search with the learned potential PET-MAD and D3 (48 atoms): 121 s on 16 vCPUs (AMD EPYC).", "r²SCAN+rVV10 relaxation of a slab in our DFT code, 7 runs (20 to 48 atoms): 51 to 181 s each on 16 vCPUs (AMD EPYC, Intel Xeon).", "r²SCAN+rVV10 single point of a slab in our DFT code, 7 runs (20 to 48 atoms): 18 to 80 s each on 16 vCPUs (AMD EPYC, Intel Xeon)."]}